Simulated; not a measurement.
{"formula": "LaNiO2", "space_group": "P4/mmm", "property": "relaxed structure and ground state", "method": {"name": "optB86b-vdW", "program": "VASP 6.6.1", "in_general": "The crystal is relaxed with density functional theory in VASP, a plane-wave PAW code, using optB86b-vdW, a nonlocal van der Waals functional, with spin. DFT starts from a learned potential's guess (PET-MAD or PET-OMat) where that lies near the starting structure, and from the starting structure too where the guess goes far. A few collinear magnetic orders are tried wherever a moment survives, and the relaxation keeps the starting symmetry unless such an order lowers it. All this is at 0 K, for perfectly ordered crystals, without zero-point energy, spin–orbit coupling or a Hubbard U. VASP gives the energies, forces and stresses, and our own optimiser moves the atoms and the cell, with the stress corrected for the finite cutoff.", "caveats": ["This functional's exchange is a GGA's, which makes a magnetic insulator's gap far too narrow, or closes it. In our test rev-vdW-DF2 gave NiCl₂ 1.0 eV, where HSE06 gave 4.2.", "The ground state's runs didn't search the filling of the open d or f shell, so a state of lower energy, perhaps with a gap, may have been missed."]}, "notes": ["This functional's exchange is a GGA's, which makes a magnetic insulator's gap far too narrow, or closes it. In our test rev-vdW-DF2 gave NiCl₂ 1.0 eV, where HSE06 gave 4.2."], "values": {"volume_Å3_per_atom": 12.98, "density_g_per_cm3": 7.35, "formation_energy_eV_per_atom": -2.351, "band_gap_eV": 0.0, "magnetic_order": "antiferromagnetic", "net_spin_moment_μB_per_formula_unit": 0.0, "largest_atomic_spin_moment_μB": 0.62}, "structure": {"cell": {"a": 3.933, "c": 3.355}, "sites": [["La", "1a", 0, 0, 0], ["Ni", "1d", 0.5, 0.5, 0.5], ["O", "2e", 0, 0.5, 0.5]], "relaxed_in": "optB86b-vdW", "starting_structure": "a calculated one from the Materials Project", "before_relaxation": {"space_group": "P4/mmm", "cell": {"a": 4.002, "c": 3.339}, "sites": [["La", "1a", 0, 0, 0], ["Ni", "1d", 0.5, 0.5, 0.5], ["O", "2e", 0, 0.5, 0.5]]}}, "notes_on_the_results": {"notes": ["Relaxed LaNiO₂: space group P4/mmm, 4 atoms in the primitive cell, 12.98 Å³ per atom, 7.35 g/cm³", "Neighbours: La has 8 O at 2.58 Å and 8 Ni at 3.25 Å [LaO₈ cube]. Ni has 4 O at 1.97 Å and 8 La at 3.25 Å. O has 2 Ni at 1.97 Å (180° apart) and 4 La at 2.58 Å. The shortest La–La distance is 3.36 Å and Ni–Ni 3.36 Å.", "Formation energy: −2.351 eV per atom, from double hcp La (space group P6_3/mmc), ferromagnetic fcc Ni (space group Fm-3m) and O₂ molecules.", "Magnetism: antiferromagnetic, with no net moment. Spins are opposed in all of the Ni–Ni pairs at 3.36 Å and in all at 3.93 Å. The spins form alternating (111) layers, 2.1 Å apart. The pairs that O bridges at over 140° are Ni–O–Ni at 3.93 Å (180°), all opposed. The moments within atomic spheres, whose radii are about 0.4 of each atom's shortest bond and so grow with it, are Ni ±0.62 μB.", "This is the lowest state found from nine collinear starts. On the structure relaxed from parallel spins, rougher runs with fewer k-points give the states these energies in meV per Ni, by the share of Ni–Ni pairs that are opposed: none at 3.37 Å and all at 3.92 Å, −53; half at 3.37 Å and all at 3.92 Å, −53; this order (all at 3.37 Å and all at 3.92 Å), −50; parallel (0.2 μB on Ni), −9.3; no moments, 0. With each relaxed and with the full k-points, this state lies 46 meV per Ni below the state without moments. The order that is lowest in the list ends 4.8 meV per Ni above this one. The list leaves out further states, from −6.1 up.", "Band gap (optB86b-vdW): none, as the valence and conduction bands overlap, by at least 0.46 eV. The density of states at the Fermi level, averaged over about 0.1 eV, is 0.15 per eV per atom."]}, "run_times": {"this_calculation": ["VASP, optB86b-vdW single point, 15 runs: from 19 s (4 atoms, 250 k-points, light settings) to 20 min (4 atoms, 2,048 k-points, spin-polarised) on 16 vCPUs, summing to 73 min.", "VASP, optB86b-vdW single point (16 atoms, 64 k-points, spin-polarised, light settings): 2.3 min on 32 vCPUs (AMD EPYC).", "The learned potential PET-OMat, finite-difference Hessian to precondition DFT's relaxation, 10 runs: from 8 s to 10 s (both of those: 4 atoms) on 4 vCPUs, summing to 84 s.", "VASP, optB86b-vdW relaxation, 12 runs: from 2.9 min (4 atoms, 360 k-points, spin-polarised, 3 steps) to 87 min (4 atoms, 2,048 k-points, spin-polarised, 6 steps) on 16 vCPUs, summing to 3.8 h.", "VASP, optB86b-vdW single point with band energies (8 atoms, 1,024 k-points, bands at 469 k-points, spin-polarised): 26 min on 16 vCPUs (AMD EPYC).", "Together these used 88 vCPU-hours."]}}